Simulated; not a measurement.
{"formula": "Sc6Ag5Ga", "space_group": "Cmmm", "property": "Bader charges", "method": {"name": "r²SCAN, with Bader's analysis of the density", "program": "our DFT code", "known_error": "In our tests on over 100 crystals, our DFT code's and VASP's mean charges of an element differed by 0.01 e in the median, and by about 0.3 e at most, in perchlorates, where our DFT code's match a calculation with all the electrons."}, "notes": ["Sites are numbered by element in the order of the structure's list, and are given only where an element's atoms differ by 0.05 e or more.", "A Bader charge is not an oxidation state: in a salt it's usually smaller, and in an alloy it also counts how the atoms share the space.", "Our own script averages the atoms' charges, and gives any maximum of the density on a bond between two like atoms of a non-metal or metalloid to those atoms.", "Electrons between the atoms, as in an electride, count as an atom's unless the density has a maximum there."], "structure": {"cell": {"a": 4.812, "b": 14.45, "c": 6.818}, "sites": [["Sc", "4k", 0, 0, 0.2531], ["Sc", "8n", 0, 0.3348, 0.2509], ["Ag", "2b", 0.5, 0, 0], ["Ag", "4i", 0, 0.1674, 0], ["Ag", "4j", 0, 0.1678, 0.5], ["Ga", "2c", 0.5, 0, 0.5]], "relaxed_in": "r²SCAN", "starting_structure": "a calculated one from the Alexandria database"}, "values": {"mean_charges_e": {"Sc": 1.53, "Ag": -1.52, "Ga": -1.59}, "charges_of_unlike_sites_e": {"Ag1": -1.49, "Ag2": -1.55, "Ag3": -1.51}, "mean_basin_volumes_Å3": {"Sc": 12.1, "Ag": 27.4, "Ga": 27.3}}, "ground_state": {"method": "r²SCAN", "program": "our DFT code", "energy_above_hull_meV_per_atom": 5, "magnetic_order": "none"}, "run_times": {"this_property": ["Our DFT code, r²SCAN single point with Bader charges (12 atoms, 420 k-points): 14 s on 16 vCPUs (AMD EPYC)."]}}